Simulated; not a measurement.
{"material": "YSi on InP(001)", "family": "semiconductors under one contact", "design": {"semiconductor": "InP", "face": "(001)", "contact": "YSi"}, "name": "YSi on InP(001)", "semiconductor": "InP", "semiconductor_face": "(001)", "contact": "YSi", "contact_structure": "CrB type", "contact_space_group": "Cmcm", "spin": "none, so any magnetic order is left out", "terminating_element": null, "segregated_element": null, "method": "Periodic cells of alternating semiconductor and contact, each with two interfaces and its own orientation of the contact, which takes the strain. The learned potential PET-MAD chose each cell's endings and arrangement. Our DFT code then relaxed all but the semiconductor's middle in r²SCAN (PAW, 480 eV). A barrier joins r²SCAN's Fermi level to the bulk's HSE06 band edges through the electrostatic potential in that middle, with spin–orbit coupling in the valence edge. It and the interface energy are means of the cell's two interfaces. The interface energy is against the bulk semiconductor and the strained contact, whose strain energy is the learned potential's, at the chemical potentials given, which are in the middle of any range that is left free, and against the pure element for any added atoms. That with no reservoir has each cell at the potentials that favour it least, of those that the two crystals allow. A relaxation has settled once its forces are under 0.12 eV/Å and the next step promises under 0.03 eV, or once they are under 0.35 eV/Å and two steps have gained under 0.03 eV.", "check_against_measurements": {"summary": "The calculated electron barriers were compared with 84 published values, for cleanly laid metals and a few silicides on 16 semiconductors, and their difference between two semiconductors under one contact was 0.42 eV off (root mean square), or 0.38 eV without two partly finished cases. Diamond, SiC, GaN and ZnO were then set aside, as their barriers had been 0.6 to 1.2 eV off in separate checks of changing the contact, and on the other eleven it was 0.30 eV off, against 0.58 eV for predicting none, with barriers that were 0.16 eV too low on average, and nearly 0.4 eV on ZnS, ZnTe and CdTe. The difference between two contacts on one III–V crystal was worse than predicting none, and so was that between two nitrides or other such compounds on Si or Ge. On Ge, counting a later comparison, six of the seven contacts that were calculated under 0.35 eV measure 0.49 to 0.60. The ordered alloys, InAs, GaSb, AlSb, AlP, BP, BAs, BeTe, CdSe, the polar faces of CdS, compound contacts on any of these but Si and Ge, hole barriers, interface energies and the effect of changing the face are unchecked.", "properties": {"electron barrier": {"bar": "missed, with an error in a change of 0.42 eV, against a bar of 0.40 and 1.50 for predicting no change, once two partly finished cases are counted", "least_change_taken_as_resolved": "0.45 eV"}}, "failed": {"a barrier's change between two contacts on one III–V crystal": "an error in a change of 0.22 eV, against a bar of 0.40 and 0.17 for predicting no change", "a barrier's change between two nitrides or other such compounds on Si or Ge": "an error in a change of 0.36 eV, against a bar of 0.40 and 0.26 for predicting no change"}}, "notes": ["every interface is clean and at 0 K; the search lets the outer 3 to 4 Å of each crystal mix, which for a reactive metal can take up most or all of the contact, as that may be only 11 Å thick", "the search is short and can miss the lowest arrangement, and the barriers have no image lowering or band bending", "the k-mesh is shifted to leave out the zone's centre, so states at a band's very edge aren't sampled; a negative barrier means that the Fermi level lies in the band, and its size is rough", "VASP supplied the band edges' small steps from the k-mesh to the true extrema, and the spin–orbit shift"], "caution": "Some of these results are doubtful; see the notes after them.", "electron_barrier_eV": 0.17, "hole_barrier_eV": 1.17, "hse06_band_gap_eV": 1.34, "interface_energy_J_per_m2": -0.34, "interface_energy_with_no_reservoir_J_per_m2": 0.69, "values_are": "means over the cells", "cells_without_a_result": 0, "barrier_standard_error_eV": 0.12, "barrier_standard_error_is": "from these cells' scatter", "chemical_potentials_against_the_elements_eV": {"In": -0.38, "P": -0.38, "Y": -0.92, "Si": -0.92}, "cells": [{"contact_face": "(110)", "contact_strains_percent": [3.6, 2.5], "area_angstrom2": 69.7, "formula": "In32P37Si18Y27", "electron_barrier_eV": -0.12, "hole_barrier_eV": 1.46, "interface_energy_J_per_m2": -0.62, "k_mesh": [4, 2, 1], "largest_force_eV_per_angstrom": 0.071, "relaxation_settled": true, "thickest_mixed_layer_angstrom": 2.0, "contact_atoms": 45, "contact_atoms_over_3.6_angstrom_from_the_semiconductors": 30, "structure_from_the_learned_potential": {"lattice_angstrom": [[4.174, 4.174, 0.0], [-8.349, 8.349, 0.0], [2.622, -3.247, 40.222]], "species": ["Si", "Si", "Si", "Si", "Si", "Si", "Y", "Y", "Y", "Y", "Y", "Y", "P", "P", "P", "P", "Y", "Y", "In", "In", "In", "In", "P", "P", "P", "P", "In", "In", "In", "In", "P", "P", "P", "P", "In", "In", "In", "In", "P", "P", "P", "P", "In", "In", "In", "In", "P", "P", "P", "P", "In", "In", "In", "In", "P", "P", "P", "P", "In", "In", "In", "In", "P", "P", "P", "P", "In", "In", "In", "In", "P", "P", "P", "P", "In", "In", "In", "Y", "In", "P", "P", "P", "P", "P", "Y", "Y", "Y", "Y", "Y", "Y", "Si", "Si", "Si", "Si", "Si", "Si", "Y", "Y", "Y", "Y", "Y", "Y", "Si", "Si", "Si", "Si", "Si", "Si", "Y", "Y", "Y", "Y", "Y", "Y"], "cartesian_positions_angstrom": [[-4.077, 10.34, -16.459], [-1.272, 7.502, -16.419], [1.458, 4.758, -16.388], [-3.694, 7.936, -15.778], [1.837, 2.342, -15.755], [-0.964, 5.06, -15.711], [-5.723, 5.852, -14.888], [-0.21, 0.293, -14.822], [1.146, 7.173, -14.613], [-4.993, 9.466, -13.567], [-2.262, 6.654, -13.436], [0.561, 3.731, -13.388], [-6.965, 7.352, -13.034], [-4.26, 4.694, -12.93], [-1.407, 1.698, -12.768], [-0.434, 5.621, -11.696], [4.105, 4.209, -11.052], [-5.54, 6.074, -11.028], [-4.0, 8.767, -10.758], [1.873, 2.222, -10.585], [1.599, 6.417, -10.459], [-2.406, 6.251, -10.161], [-6.248, 8.262, -9.099], [2.155, 4.256, -8.946], [-2.009, 8.48, -8.862], [-2.163, 4.121, -8.808], [4.254, 4.169, -7.408], [0.025, 4.135, -7.44], [-0.009, 8.343, -7.268], [-4.166, 8.387, -7.402], [0.022, 2.073, -5.94], [-0.01, 6.198, -5.915], [-4.178, 6.308, -5.908], [-4.182, 10.454, -5.927], [-2.087, 10.436, -4.428], [-6.262, 10.436, -4.428], [2.087, 6.262, -4.428], [-2.087, 6.262, -4.428], [-6.262, 8.349, -2.952], [2.087, 4.174, -2.952], [-2.087, 4.174, -2.952], [-2.087, 8.349, -2.952], [0.0, 8.349, -1.476], [-4.174, 8.349, -1.476], [4.174, 4.174, -1.476], [0.0, 4.174, -1.476], [-4.174, 6.262, 0.0], [-4.174, 10.436, 0.0], [0.0, 2.087, 0.0], [0.0, 6.262, 0.0], [2.087, 6.262, 1.476], [-2.087, 6.262, 1.476], [-2.087, 10.436, 1.476], [2.087, 2.087, 1.476], [-2.087, 4.174, 2.952], [-2.087, 8.349, 2.952], [-6.262, 8.349, 2.952], [2.087, 4.174, 2.952], [4.174, 4.174, 4.428], [0.0, 4.174, 4.428], [0.0, 8.349, 4.428], [-4.174, 8.349, 4.428], [0.06, 2.058, 5.91], [0.097, 6.279, 5.856], [-4.281, 6.264, 5.922], [-4.219, 10.44, 5.988], [-2.169, 10.542, 7.525], [2.05, 1.993, 7.519], [2.164, 6.197, 7.359], [-2.062, 6.364, 7.134], [-1.755, 4.279, 8.604], [-2.289, 8.262, 8.812], [1.956, 4.158, 8.917], [-6.348, 8.365, 9.202], [-4.068, 4.344, 9.382], [3.876, 4.157, 10.539], [0.02, 4.141, 10.567], [-2.032, 6.881, 11.308], [-5.478, 8.597, 11.758], [-0.621, 2.133, 11.857], [-3.975, 4.881, 11.772], [-5.432, 11.109, 12.793], [-0.31, 5.472, 12.897], [-3.167, 8.243, 13.201], [-2.468, 3.325, 13.515], [0.414, 0.549, 13.785], [-5.275, 6.102, 13.761], [1.122, 3.981, 14.715], [-1.692, 6.785, 14.99], [-4.521, 9.658, 15.01], [-0.991, 2.004, 15.915], [-3.756, 4.745, 15.929], [-6.555, 7.55, 16.013], [0.776, 6.45, 16.545], [3.508, 3.76, 16.594], [-2.029, 9.278, 16.636], [1.461, 1.682, 17.665], [-1.288, 4.431, 17.654], [-4.088, 7.218, 17.7], [2.248, 5.225, 18.8], [-0.52, 7.969, 18.788], [-3.342, 10.778, 18.816], [0.19, 3.158, 19.892], [-2.583, 5.932, 19.897], [-5.391, 8.715, 19.905], [0.511, 0.694, 20.496], [-2.254, 3.487, 20.483], [-5.057, 6.264, 20.486], [2.626, 2.798, 21.599], [-0.124, 5.602, 21.588], [-2.946, 8.396, 21.593], [-0.749, 2.184, 22.706], [-3.543, 4.998, 22.69], [-6.36, 7.754, 22.727]]}, "structure_relaxed_in_r2scan": {"lattice_angstrom": [[4.174, 4.174, 0.0], [-8.349, 8.349, 0.0], [2.64, -3.239, 40.184]], "species": ["Si", "Si", "Si", "Si", "Si", "Si", "Y", "Y", "Y", "Y", "Y", "Y", "P", "P", "P", "P", "Y", "Y", "In", "In", "In", "In", "P", "P", "P", "P", "In", "In", "In", "In", "P", "P", "P", "P", "In", "In", "In", "In", "P", "P", "P", "P", "In", "In", "In", "In", "P", "P", "P", "P", "In", "In", "In", "In", "P", "P", "P", "P", "In", "In", "In", "In", "P", "P", "P", "P", "In", "In", "In", "In", "P", "P", "P", "P", "In", "In", "In", "Y", "In", "P", "P", "P", "P", "P", "Y", "Y", "Y", "Y", "Y", "Y", "Si", "Si", "Si", "Si", "Si", "Si", "Y", "Y", "Y", "Y", "Y", "Y", "Si", "Si", "Si", "Si", "Si", "Si", "Y", "Y", "Y", "Y", "Y", "Y"], "cartesian_positions_angstrom": [[-4.047, 10.365, -16.434], [-1.25, 7.54, -16.397], [1.472, 4.783, -16.37], [-3.686, 7.938, -15.763], [1.821, 2.353, -15.752], [-0.982, 5.096, -15.705], [-5.706, 5.859, -14.82], [-0.23, 0.294, -14.781], [1.153, 7.195, -14.584], [-4.982, 9.501, -13.584], [-2.267, 6.677, -13.418], [0.545, 3.759, -13.381], [-6.946, 7.39, -12.991], [-4.236, 4.694, -12.87], [-1.384, 1.731, -12.753], [-0.456, 5.603, -11.666], [4.082, 4.21, -11.04], [-5.537, 6.112, -11.022], [-4.049, 8.88, -10.78], [1.767, 2.272, -10.531], [1.591, 6.426, -10.477], [-2.466, 6.204, -10.154], [-6.216, 8.258, -9.085], [2.158, 4.283, -8.927], [-2.037, 8.45, -8.879], [-2.14, 4.088, -8.789], [4.27, 4.162, -7.411], [0.032, 4.119, -7.44], [-0.022, 8.328, -7.297], [-4.159, 8.357, -7.412], [0.027, 2.066, -5.915], [-0.01, 6.194, -5.901], [-4.177, 6.286, -5.892], [-4.178, 10.434, -5.914], [-2.087, 10.436, -4.428], [-6.262, 10.436, -4.428], [2.087, 6.262, -4.428], [-2.087, 6.262, -4.428], [-6.262, 8.349, -2.952], [2.087, 4.174, -2.952], [-2.087, 4.174, -2.952], [-2.087, 8.349, -2.952], [0.0, 8.349, -1.476], [-4.174, 8.349, -1.476], [4.174, 4.174, -1.476], [0.0, 4.174, -1.476], [-4.174, 6.262, 0.0], [-4.174, 10.436, 0.0], [0.0, 2.087, 0.0], [0.0, 6.262, 0.0], [2.087, 6.262, 1.476], [-2.087, 6.262, 1.476], [-2.087, 10.436, 1.476], [2.087, 2.087, 1.476], [-2.087, 4.174, 2.952], [-2.087, 8.349, 2.952], [-6.262, 8.349, 2.952], [2.087, 4.174, 2.952], [4.174, 4.174, 4.428], [0.0, 4.174, 4.428], [0.0, 8.349, 4.428], [-4.174, 8.349, 4.428], [0.057, 2.062, 5.896], [0.109, 6.278, 5.848], [-4.274, 6.264, 5.91], [-4.221, 10.438, 5.972], [-2.166, 10.528, 7.521], [2.041, 1.973, 7.533], [2.176, 6.196, 7.38], [-2.052, 6.353, 7.137], [-1.735, 4.277, 8.607], [-2.262, 8.255, 8.801], [1.972, 4.154, 8.92], [-6.359, 8.334, 9.196], [-4.041, 4.358, 9.391], [3.891, 4.108, 10.574], [0.05, 4.146, 10.61], [-2.018, 6.886, 11.305], [-5.482, 8.616, 11.775], [-0.675, 2.121, 11.815], [-3.973, 4.892, 11.763], [-5.443, 11.12, 12.791], [-0.289, 5.478, 12.908], [-3.198, 8.236, 13.179], [-2.466, 3.308, 13.498], [0.388, 0.552, 13.794], [-5.314, 6.087, 13.756], [1.117, 4.0, 14.768], [-1.729, 6.778, 14.978], [-4.532, 9.661, 15.023], [-1.023, 2.013, 15.91], [-3.782, 4.74, 15.937], [-6.539, 7.54, 16.004], [0.736, 6.444, 16.538], [3.508, 3.758, 16.576], [-2.063, 9.248, 16.63], [1.465, 1.692, 17.661], [-1.286, 4.45, 17.657], [-4.081, 7.218, 17.701], [2.24, 5.229, 18.777], [-0.52, 7.98, 18.779], [-3.337, 10.781, 18.797], [0.21, 3.174, 19.883], [-2.571, 5.954, 19.892], [-5.381, 8.734, 19.897], [0.502, 0.691, 20.48], [-2.258, 3.484, 20.474], [-5.063, 6.255, 20.49], [2.637, 2.812, 21.598], [-0.117, 5.61, 21.576], [-2.943, 8.407, 21.591], [-0.754, 2.196, 22.684], [-3.528, 4.995, 22.675], [-6.364, 7.761, 22.708]]}}, {"contact_face": "(021)", "contact_strains_percent": [2.6, 1.1], "area_angstrom2": 87.1, "formula": "In40P45Si24Y32", "electron_barrier_eV": 0.28, "hole_barrier_eV": 1.06, "interface_energy_J_per_m2": -0.2, "rough_electron_barriers_at_the_semiconductors_upper_and_lower_faces_from_the_field_in_its_middle_eV": [0.35, 0.2], "k_mesh": [4, 4, 1], "largest_force_eV_per_angstrom": 0.043, "relaxation_settled": true, "thickest_mixed_layer_angstrom": 2.6, "contact_atoms": 56, "contact_atoms_over_3.6_angstrom_from_the_semiconductors": 36, "structure_from_the_learned_potential": {"lattice_angstrom": [[4.174, 8.349, 0.0], [-8.349, 4.174, 0.0], [3.433, 2.117, 39.826]], "species": ["Y", "Y", "Y", "Y", "Y", "Y", "Si", "Si", "Si", "Si", "Si", "Si", "Y", "Y", "Y", "Y", "Y", "Y", "P", "P", "In", "P", "P", "P", "Y", "In", "In", "Y", "In", "In", "P", "P", "P", "P", "P", "In", "In", "In", "In", "In", "P", "P", "P", "P", "P", "In", "In", "In", "In", "In", "P", "P", "P", "P", "P", "In", "In", "In", "In", "In", "P", "P", "P", "P", "P", "In", "In", "In", "In", "In", "P", "P", "P", "P", "P", "In", "In", "In", "In", "In", "P", "P", "P", "P", "P", "In", "In", "In", "In", "In", "P", "P", "P", "P", "P", "In", "In", "In", "In", "In", "P", "P", "P", "P", "P", "Y", "Y", "Y", "Y", "Y", "Y", "Si", "Si", "Si", "Si", "Si", "Si", "Y", "Y", "Y", "Y", "Y", "Y", "Si", "Si", "Si", "Si", "Si", "Si", "Y", "Y", "Y", "Y", "Y", "Y", "Si", "Si", "Si", "Si", "Si", "Si"], "cartesian_positions_angstrom": [[-3.293, 3.873, -17.254], [0.897, 5.23, -17.257], [-3.294, 10.831, -17.236], [-6.334, 6.034, -17.024], [-2.149, 7.459, -17.008], [1.99, 8.828, -17.004], [-0.601, 2.765, -15.945], [-4.786, 8.303, -15.906], [-0.608, 9.809, -15.868], [-1.348, 5.137, -15.363], [2.747, 6.464, -15.319], [-5.561, 3.731, -15.298], [-2.944, 9.649, -14.06], [-2.828, 2.838, -14.01], [1.25, 4.053, -13.966], [-0.033, 0.372, -13.95], [-3.834, 6.159, -13.706], [0.211, 7.426, -13.576], [-1.243, 4.938, -13.095], [2.888, 6.137, -13.004], [-5.56, 3.642, -12.545], [-6.59, 6.082, -12.405], [1.988, 9.291, -12.263], [-2.218, 7.991, -12.167], [-3.097, 10.164, -10.479], [1.226, 6.51, -10.516], [-3.939, 1.93, -10.482], [-0.487, 1.923, -10.413], [-2.586, 6.372, -10.131], [-5.396, 6.274, -10.116], [-2.007, 4.036, -9.152], [2.142, 4.317, -9.039], [-6.446, 4.126, -9.03], [2.2, 8.433, -8.897], [-2.097, 8.405, -8.66], [0.1, 8.36, -7.342], [-4.194, 4.098, -7.546], [-4.237, 8.332, -7.284], [0.006, 0.008, -7.277], [0.017, 4.215, -7.481], [-4.164, 2.115, -5.92], [-4.189, 6.169, -5.948], [-4.181, 10.436, -5.858], [0.008, 2.155, -5.916], [0.011, 6.238, -5.924], [2.087, 6.262, -4.428], [-2.087, 2.087, -4.428], [-2.087, 6.262, -4.428], [-2.087, 10.436, -4.428], [-6.262, 6.262, -4.428], [2.087, 8.349, -2.952], [-2.087, 4.174, -2.952], [-2.087, 8.349, -2.952], [-6.262, 4.174, -2.952], [2.087, 4.174, -2.952], [-4.174, 8.349, -1.476], [0.0, 0.0, -1.476], [0.0, 4.174, -1.476], [0.0, 8.349, -1.476], [-4.174, 4.174, -1.476], [-4.174, 10.436, 0.0], [0.0, 2.087, 0.0], [0.0, 6.262, 0.0], [-4.174, 2.087, 0.0], [-4.174, 6.262, 0.0], [-2.087, 6.262, 1.476], [-2.087, 10.436, 1.476], [-6.262, 6.262, 1.476], [2.087, 6.262, 1.476], [-2.087, 2.087, 1.476], [-2.087, 8.349, 2.952], [-6.262, 4.174, 2.952], [2.087, 4.174, 2.952], [2.087, 8.349, 2.952], [-2.087, 4.174, 2.952], [0.0, 4.174, 4.428], [0.0, 8.349, 4.428], [-4.174, 4.174, 4.428], [-4.174, 8.349, 4.428], [0.0, 0.0, 4.428], [0.03, 6.26, 5.929], [-4.174, 2.087, 5.963], [-4.215, 6.255, 5.93], [-4.235, 10.439, 5.861], [0.069, 2.091, 5.881], [-6.281, 6.263, 7.469], [2.116, 6.308, 7.432], [-1.982, 2.043, 7.344], [-2.096, 6.243, 7.333], [-2.199, 10.44, 7.34], [-2.151, 8.329, 8.792], [-2.003, 4.146, 8.825], [-6.432, 4.125, 8.899], [2.214, 8.386, 8.931], [-6.177, 8.396, 8.962], [-4.194, 3.602, 10.048], [-0.017, 8.956, 10.098], [0.042, 4.717, 10.254], [-4.063, 7.9, 10.417], [-0.014, 0.199, 10.705], [-0.049, 6.858, 11.707], [-4.16, 5.619, 11.72], [-3.4, 9.678, 12.465], [0.878, 3.72, 12.591], [-3.312, 2.487, 12.657], [-5.954, 3.744, 13.239], [-1.849, 5.063, 13.265], [2.257, 6.388, 13.293], [-0.785, 8.726, 13.542], [-0.774, 1.739, 13.614], [-4.923, 7.318, 13.651], [-3.385, 9.594, 14.791], [0.754, 4.054, 14.855], [-3.38, 2.66, 14.917], [-4.15, 11.928, 15.282], [0.01, 6.37, 15.372], [-4.151, 4.966, 15.394], [1.58, 8.643, 16.463], [-2.598, 7.269, 16.465], [-6.784, 5.861, 16.472], [-5.644, 9.45, 16.675], [-1.491, 10.841, 16.68], [-1.478, 3.891, 16.72], [-4.102, 11.761, 17.769], [-4.11, 4.805, 17.817], [0.076, 6.196, 17.8], [-0.694, 1.531, 18.41], [-4.873, 7.102, 18.404], [-0.687, 8.498, 18.405], [-3.314, 9.401, 19.517], [-3.316, 2.447, 19.539], [0.855, 3.834, 19.529], [-2.189, 6.026, 19.742], [1.993, 7.414, 19.734], [-6.373, 4.624, 19.746], [-0.637, 1.366, 20.879], [-4.819, 6.928, 20.867], [-0.628, 8.321, 20.87], [-1.398, 3.664, 21.465], [-5.578, 9.217, 21.444], [-1.396, 10.604, 21.462]]}, "structure_relaxed_in_r2scan": {"lattice_angstrom": [[4.174, 8.349, 0.0], [-8.349, 4.174, 0.0], [3.4, 2.19, 39.83]], "species": ["Y", "Y", "Y", "Y", "Y", "Y", "Si", "Si", "Si", "Si", "Si", "Si", "Y", "Y", "Y", "Y", "Y", "Y", "P", "P", "In", "P", "P", "P", "Y", "In", "In", "Y", "In", "In", "P", "P", "P", "P", "P", "In", "In", "In", "In", "In", "P", "P", "P", "P", "P", "In", "In", "In", "In", "In", "P", "P", "P", "P", "P", "In", "In", "In", "In", "In", "P", "P", "P", "P", "P", "In", "In", "In", "In", "In", "P", "P", "P", "P", "P", "In", "In", "In", "In", "In", "P", "P", "P", "P", "P", "In", "In", "In", "In", "In", "P", "P", "P", "P", "P", "In", "In", "In", "In", "In", "P", "P", "P", "P", "P", "Y", "Y", "Y", "Y", "Y", "Y", "Si", "Si", "Si", "Si", "Si", "Si", "Y", "Y", "Y", "Y", "Y", "Y", "Si", "Si", "Si", "Si", "Si", "Si", "Y", "Y", "Y", "Y", "Y", "Y", "Si", "Si", "Si", "Si", "Si", "Si"], "cartesian_positions_angstrom": [[-3.271, 3.832, -17.255], [0.907, 5.199, -17.251], [-3.281, 10.773, -17.254], [-6.314, 6.003, -17.017], [-2.133, 7.426, -17.006], [2.015, 8.798, -17.009], [-0.585, 2.75, -15.923], [-4.783, 8.295, -15.91], [-0.588, 9.78, -15.847], [-1.34, 5.142, -15.342], [2.741, 6.48, -15.34], [-5.552, 3.701, -15.301], [-2.945, 9.647, -14.059], [-2.815, 2.82, -13.995], [1.264, 4.067, -13.934], [-0.044, 0.342, -13.925], [-3.786, 6.136, -13.674], [0.235, 7.416, -13.59], [-1.227, 4.915, -13.065], [2.899, 6.17, -13.011], [-5.546, 3.636, -12.521], [-6.563, 6.084, -12.415], [1.989, 9.267, -12.251], [-2.189, 7.999, -12.181], [-3.025, 10.153, -10.472], [1.188, 6.537, -10.536], [-3.941, 1.913, -10.481], [-0.483, 1.955, -10.426], [-2.571, 6.383, -10.143], [-5.402, 6.316, -10.097], [-2.034, 4.037, -9.14], [2.108, 4.359, -9.024], [-6.438, 4.145, -9.008], [2.158, 8.468, -8.908], [-2.103, 8.399, -8.631], [0.09, 8.356, -7.326], [-4.198, 4.107, -7.546], [-4.262, 8.354, -7.291], [-0.015, 0.035, -7.297], [0.002, 4.213, -7.478], [-4.166, 2.121, -5.916], [-4.196, 6.18, -5.949], [-4.186, 10.458, -5.858], [0.005, 2.161, -5.904], [0.009, 6.239, -5.913], [2.087, 6.262, -4.428], [-2.087, 2.087, -4.428], [-2.087, 6.262, -4.428], [-2.087, 10.436, -4.428], [-6.262, 6.262, -4.428], [2.087, 8.349, -2.952], [-2.087, 4.174, -2.952], [-2.087, 8.349, -2.952], [-6.262, 4.174, -2.952], [2.087, 4.174, -2.952], [-4.174, 8.349, -1.476], [0.0, 0.0, -1.476], [0.0, 4.174, -1.476], [0.0, 8.349, -1.476], [-4.174, 4.174, -1.476], [-4.174, 10.436, 0.0], [0.0, 2.087, 0.0], [0.0, 6.262, 0.0], [-4.174, 2.087, 0.0], [-4.174, 6.262, 0.0], [-2.087, 6.262, 1.476], [-2.087, 10.436, 1.476], [-6.262, 6.262, 1.476], [2.087, 6.262, 1.476], [-2.087, 2.087, 1.476], [-2.087, 8.349, 2.952], [-6.262, 4.174, 2.952], [2.087, 4.174, 2.952], [2.087, 8.349, 2.952], [-2.087, 4.174, 2.952], [0.0, 4.174, 4.428], [0.0, 8.349, 4.428], [-4.174, 4.174, 4.428], [-4.174, 8.349, 4.428], [0.0, 0.0, 4.428], [0.032, 6.264, 5.917], [-4.173, 2.089, 5.959], [-4.208, 6.258, 5.92], [-4.228, 10.441, 5.848], [0.063, 2.093, 5.865], [-6.283, 6.267, 7.454], [2.122, 6.318, 7.425], [-1.976, 2.057, 7.352], [-2.089, 6.252, 7.342], [-2.203, 10.449, 7.348], [-2.156, 8.338, 8.795], [-1.977, 4.165, 8.822], [-6.422, 4.147, 8.88], [2.208, 8.393, 8.923], [-6.164, 8.404, 8.93], [-4.177, 3.597, 10.03], [-0.019, 8.981, 10.098], [0.078, 4.736, 10.246], [-4.074, 7.92, 10.424], [0.001, 0.169, 10.679], [-0.018, 6.874, 11.684], [-4.194, 5.629, 11.686], [-3.372, 9.651, 12.474], [0.863, 3.716, 12.599], [-3.317, 2.486, 12.67], [-5.915, 3.7, 13.218], [-1.858, 5.037, 13.236], [2.249, 6.327, 13.31], [-0.775, 8.692, 13.534], [-0.781, 1.699, 13.577], [-4.923, 7.281, 13.644], [-3.379, 9.547, 14.804], [0.75, 3.997, 14.882], [-3.343, 2.598, 14.936], [-4.137, 11.891, 15.29], [0.018, 6.315, 15.369], [-4.122, 4.912, 15.384], [1.589, 8.599, 16.491], [-2.59, 7.236, 16.487], [-6.78, 5.828, 16.484], [-5.649, 9.439, 16.698], [-1.481, 10.83, 16.69], [-1.479, 3.881, 16.752], [-4.108, 11.762, 17.777], [-4.114, 4.806, 17.824], [0.074, 6.194, 17.81], [-0.699, 1.539, 18.419], [-4.874, 7.105, 18.403], [-0.695, 8.504, 18.398], [-3.315, 9.393, 19.527], [-3.318, 2.45, 19.571], [0.852, 3.837, 19.554], [-2.198, 6.046, 19.748], [1.977, 7.436, 19.75], [-6.384, 4.651, 19.761], [-0.653, 1.393, 20.896], [-4.827, 6.95, 20.877], [-0.641, 8.345, 20.882], [-1.409, 3.693, 21.479], [-5.587, 9.242, 21.466], [-1.413, 10.625, 21.48]]}}, {"contact_face": "(110)", "contact_strains_percent": [-1.7, -2.8], "area_angstrom2": 104.6, "formula": "In48P55Si30Y43", "electron_barrier_eV": 0.07, "hole_barrier_eV": 1.27, "interface_energy_J_per_m2": -0.25, "rough_electron_barriers_at_the_semiconductors_upper_and_lower_faces_from_the_field_in_its_middle_eV": [-0.12, 0.26], "k_mesh": [4, 2, 1], "largest_force_eV_per_angstrom": 0.063, "relaxation_settled": true, "thickest_mixed_layer_angstrom": 2.0, "contact_atoms": 73, "contact_atoms_over_3.6_angstrom_from_the_semiconductors": 50, "structure_from_the_learned_potential": {"lattice_angstrom": [[4.174, 8.349, 0.0], [-8.349, 8.349, 0.0], [-1.604, -2.081, 40.281]], "species": ["Si", "Si", "Si", "Si", "Si", "Si", "Si", "Si", "Si", "Si", "Y", "Y", "Y", "Y", "Y", "Y", "Y", "Y", "Y", "Y", "P", "P", "P", "P", "P", "P", "P", "Y", "In", "In", "In", "In", "In", "In", "P", "P", "P", "P", "P", "P", "In", "In", "In", "In", "In", "In", "P", "P", "P", "P", "P", "P", "In", "In", "In", "In", "In", "In", "P", "P", "P", "P", "P", "P", "In", "In", "In", "In", "In", "In", "P", "P", "P", "P", "P", "P", "In", "In", "In", "In", "In", "In", "P", "P", "P", "P", "P", "P", "In", "In", "In", "In", "In", "In", "P", "P", "P", "P", "P", "P", "In", "In", "In", "In", "In", "In", "P", "P", "P", "P", "P", "P", "In", "In", "In", "In", "In", "In", "Y", "P", "Y", "P", "P", "P", "P", "P", "Y", "Y", "Y", "Y", "Y", "Y", "Y", "Y", "Y", "Y", "Si", "Si", "Si", "Si", "Si", "Si", "Si", "Si", "Si", "Si", "Y", "Y", "Y", "Y", "Y", "Y", "Y", "Y", "Y", "Y", "Si", "Si", "Si", "Si", "Si", "Si", "Si", "Si", "Si", "Si", "Y", "Y", "Y", "Y", "Y", "Y", "Y", "Y", "Y", "Y"], "cartesian_positions_angstrom": [[0.8, 7.927, -16.344], [-2.572, 6.236, -16.336], [-1.716, 12.894, -16.3], [-5.082, 11.214, -16.293], [0.001, 1.218, -16.279], [-1.501, 8.354, -15.645], [-4.03, 13.319, -15.632], [-4.867, 6.694, -15.628], [1.85, 10.03, -15.634], [1.005, 3.329, -15.597], [-0.255, 5.748, -14.711], [-2.814, 10.733, -14.639], [3.112, 7.42, -14.642], [-3.57, 4.082, -14.631], [-6.046, 9.109, -14.444], [-3.094, 7.35, -13.363], [0.288, 9.111, -13.363], [-2.222, 14.044, -13.326], [-0.635, 2.396, -13.304], [-5.671, 12.578, -13.253], [1.24, 6.678, -12.746], [-1.141, 11.396, -12.666], [-1.818, 4.91, -12.64], [-7.819, 8.173, -12.582], [-4.459, 10.223, -12.307], [-4.316, 14.659, -11.623], [-4.624, 6.723, -11.423], [-3.821, 4.28, -10.863], [-6.848, 10.335, -10.738], [-2.521, 10.386, -10.586], [-1.75, 1.817, -10.492], [-1.091, 6.092, -10.284], [1.76, 6.283, -10.133], [-2.393, 14.666, -9.921], [-2.086, 8.306, -9.105], [-6.19, 12.366, -8.992], [-2.056, 12.36, -8.879], [-2.005, 4.017, -8.813], [-6.383, 8.554, -8.836], [2.101, 8.358, -8.74], [-0.011, 0.02, -7.265], [0.143, 4.159, -7.375], [-0.088, 8.426, -7.44], [0.074, 12.499, -7.301], [-4.171, 8.37, -7.531], [-4.213, 12.461, -7.381], [0.0, 2.12, -5.857], [-0.008, 6.298, -5.958], [-0.009, 10.424, -5.877], [-4.178, 6.309, -5.963], [-4.163, 10.382, -5.92], [-4.162, 14.562, -5.91], [-6.262, 6.262, -4.428], [-6.262, 10.436, -4.428], [2.087, 6.262, -4.428], [-2.087, 2.087, -4.428], [-2.087, 6.262, -4.428], [-2.087, 10.436, -4.428], [-6.262, 8.349, -2.952], [2.087, 4.174, -2.952], [2.087, 8.349, -2.952], [-2.087, 4.174, -2.952], [-2.087, 8.349, -2.952], [-2.087, 12.524, -2.952], [0.0, 12.524, -1.476], [-4.174, 8.349, -1.476], [-4.174, 12.524, -1.476], [0.0, 0.0, -1.476], [0.0, 4.174, -1.476], [0.0, 8.349, -1.476], [-4.174, 6.262, 0.0], [-4.174, 10.436, 0.0], [-4.174, 14.611, 0.0], [0.0, 2.087, 0.0], [0.0, 6.262, 0.0], [0.0, 10.436, 0.0], [-2.087, 2.087, 1.476], [-2.087, 6.262, 1.476], [-2.087, 10.436, 1.476], [-2.087, 14.611, 1.476], [-6.262, 10.436, 1.476], [2.087, 6.262, 1.476], [-2.087, 4.174, 2.952], [-2.087, 8.349, 2.952], [-2.087, 12.524, 2.952], [-6.262, 8.349, 2.952], [2.087, 4.174, 2.952], [2.087, 8.349, 2.952], [0.0, 0.0, 4.428], [0.0, 4.174, 4.428], [0.0, 8.349, 4.428], [-4.174, 4.174, 4.428], [-4.174, 8.349, 4.428], [-4.174, 12.524, 4.428], [-0.088, 2.065, 5.877], [-0.005, 6.273, 5.862], [0.113, 10.444, 5.922], [-4.154, 6.283, 5.941], [-4.174, 10.419, 5.969], [-4.206, 14.608, 5.961], [-2.084, 14.62, 7.383], [-6.381, 10.298, 7.302], [2.004, 6.247, 7.4], [-2.037, 2.173, 7.529], [-2.03, 6.36, 7.374], [-1.975, 10.39, 7.327], [1.564, 4.063, 8.764], [-2.01, 12.487, 8.796], [-1.845, 8.395, 8.913], [2.132, 8.329, 8.935], [-1.92, 4.392, 8.974], [-6.25, 8.294, 9.028], [-4.436, 11.968, 9.532], [-4.06, 4.621, 10.23], [-4.291, 15.905, 10.401], [-3.834, 8.849, 10.459], [0.193, 8.607, 10.553], [-0.142, 4.577, 10.957], [-6.664, 10.271, 10.987], [-4.571, 13.667, 11.513], [-2.534, 11.734, 11.782], [0.337, 10.973, 11.841], [-4.945, 5.943, 12.202], [0.385, 6.993, 12.615], [-0.12, 0.546, 12.693], [-5.024, 10.655, 13.047], [-1.48, 2.81, 13.487], [1.937, 4.679, 13.518], [-3.099, 14.762, 13.558], [-3.999, 8.097, 13.594], [-0.649, 9.406, 13.752], [-4.425, 4.465, 14.594], [2.316, 7.881, 14.709], [-1.07, 6.202, 14.831], [-6.829, 9.624, 14.84], [-3.461, 11.266, 15.069], [0.258, 3.671, 15.818], [1.164, 10.258, 15.86], [-4.751, 13.733, 15.862], [-5.572, 7.005, 15.882], [-2.269, 8.621, 15.961], [-2.088, 4.075, 16.436], [1.283, 5.795, 16.493], [-3.725, 15.822, 16.52], [-1.125, 10.749, 16.549], [-4.559, 9.1, 16.607], [-2.412, 13.229, 17.676], [-0.745, 1.542, 17.657], [-3.282, 6.501, 17.671], [-5.778, 11.574, 17.686], [0.082, 8.196, 17.667], [3.031, 6.474, 18.789], [0.552, 11.47, 18.802], [-6.164, 8.132, 18.811], [-0.317, 4.796, 18.76], [-2.8, 9.812, 18.815], [1.829, 8.904, 19.939], [-4.864, 5.554, 19.954], [0.986, 2.225, 19.948], [-1.518, 7.223, 19.944], [-4.029, 12.239, 19.954], [-0.492, 9.36, 20.554], [-3.014, 14.369, 20.563], [-1.328, 2.691, 20.549], [-3.839, 7.691, 20.558], [2.0, 4.362, 20.552], [-1.726, 11.791, 21.711], [-0.045, 0.109, 21.704], [-2.549, 5.113, 21.697], [-5.064, 10.119, 21.716], [0.809, 6.792, 21.702], [-4.602, 13.387, 22.848], [1.253, 10.049, 22.823], [-5.448, 6.712, 22.844], [0.41, 3.368, 22.824], [-2.091, 8.384, 22.824]]}, "structure_relaxed_in_r2scan": {"lattice_angstrom": [[4.174, 8.349, 0.0], [-8.349, 8.349, 0.0], [-1.614, -2.085, 40.289]], "species": ["Si", "Si", "Si", "Si", "Si", "Si", "Si", "Si", "Si", "Si", "Y", "Y", "Y", "Y", "Y", "Y", "Y", "Y", "Y", "Y", "P", "P", "P", "P", "P", "P", "P", "Y", "In", "In", "In", "In", "In", "In", "P", "P", "P", "P", "P", "P", "In", "In", "In", "In", "In", "In", "P", "P", "P", "P", "P", "P", "In", "In", "In", "In", "In", "In", "P", "P", "P", "P", "P", "P", "In", "In", "In", "In", "In", "In", "P", "P", "P", "P", "P", "P", "In", "In", "In", "In", "In", "In", "P", "P", "P", "P", "P", "P", "In", "In", "In", "In", "In", "In", "P", "P", "P", "P", "P", "P", "In", "In", "In", "In", "In", "In", "P", "P", "P", "P", "P", "P", "In", "In", "In", "In", "In", "In", "Y", "P", "Y", "P", "P", "P", "P", "P", "Y", "Y", "Y", "Y", "Y", "Y", "Y", "Y", "Y", "Y", "Si", "Si", "Si", "Si", "Si", "Si", "Si", "Si", "Si", "Si", "Y", "Y", "Y", "Y", "Y", "Y", "Y", "Y", "Y", "Y", "Si", "Si", "Si", "Si", "Si", "Si", "Si", "Si", "Si", "Si", "Y", "Y", "Y", "Y", "Y", "Y", "Y", "Y", "Y", "Y"], "cartesian_positions_angstrom": [[0.804, 7.926, -16.355], [-2.558, 6.244, -16.341], [-1.71, 12.897, -16.304], [-5.091, 11.212, -16.299], [0.004, 1.224, -16.287], [-1.496, 8.369, -15.657], [-4.028, 13.314, -15.639], [-4.867, 6.708, -15.64], [1.849, 10.028, -15.658], [0.998, 3.341, -15.603], [-0.242, 5.77, -14.688], [-2.833, 10.738, -14.644], [3.131, 7.427, -14.641], [-3.57, 4.1, -14.62], [-6.055, 9.117, -14.425], [-3.085, 7.363, -13.383], [0.302, 9.122, -13.38], [-2.218, 14.042, -13.336], [-0.648, 2.397, -13.309], [-5.672, 12.571, -13.266], [1.26, 6.717, -12.741], [-1.153, 11.379, -12.676], [-1.795, 4.906, -12.635], [-7.843, 8.169, -12.559], [-4.443, 10.199, -12.318], [-4.285, 14.628, -11.609], [-4.593, 6.644, -11.432], [-3.813, 4.2, -10.862], [-6.87, 10.335, -10.801], [-2.542, 10.423, -10.587], [-1.716, 1.806, -10.478], [-1.149, 6.082, -10.208], [1.717, 6.285, -10.165], [-2.363, 14.658, -9.913], [-2.101, 8.339, -9.092], [-6.196, 12.372, -9.001], [-2.054, 12.368, -8.847], [-2.024, 3.995, -8.778], [-6.384, 8.568, -8.849], [2.1, 8.349, -8.74], [-0.009, 0.02, -7.277], [0.15, 4.149, -7.39], [-0.09, 8.425, -7.453], [0.058, 12.505, -7.289], [-4.177, 8.382, -7.54], [-4.227, 12.469, -7.387], [0.001, 2.118, -5.847], [-0.006, 6.291, -5.953], [-0.009, 10.417, -5.864], [-4.182, 6.32, -5.95], [-4.168, 10.39, -5.909], [-4.162, 14.572, -5.9], [-6.262, 6.262, -4.428], [-6.262, 10.436, -4.428], [2.087, 6.262, -4.428], [-2.087, 2.087, -4.428], [-2.087, 6.262, -4.428], [-2.087, 10.436, -4.428], [-6.262, 8.349, -2.952], [2.087, 4.174, -2.952], [2.087, 8.349, -2.952], [-2.087, 4.174, -2.952], [-2.087, 8.349, -2.952], [-2.087, 12.524, -2.952], [0.0, 12.524, -1.476], [-4.174, 8.349, -1.476], [-4.174, 12.524, -1.476], [0.0, 0.0, -1.476], [0.0, 4.174, -1.476], [0.0, 8.349, -1.476], [-4.174, 6.262, 0.0], [-4.174, 10.436, 0.0], [-4.174, 14.611, 0.0], [0.0, 2.087, 0.0], [0.0, 6.262, 0.0], [0.0, 10.436, 0.0], [-2.087, 2.087, 1.476], [-2.087, 6.262, 1.476], [-2.087, 10.436, 1.476], [-2.087, 14.611, 1.476], [-6.262, 10.436, 1.476], [2.087, 6.262, 1.476], [-2.087, 4.174, 2.952], [-2.087, 8.349, 2.952], [-2.087, 12.524, 2.952], [-6.262, 8.349, 2.952], [2.087, 4.174, 2.952], [2.087, 8.349, 2.952], [0.0, 0.0, 4.428], [0.0, 4.174, 4.428], [0.0, 8.349, 4.428], [-4.174, 4.174, 4.428], [-4.174, 8.349, 4.428], [-4.174, 12.524, 4.428], [-0.082, 2.07, 5.869], [0.008, 6.27, 5.855], [0.118, 10.446, 5.904], [-4.151, 6.283, 5.921], [-4.178, 10.423, 5.956], [-4.197, 14.612, 5.949], [-2.072, 14.634, 7.384], [-6.382, 10.291, 7.319], [2.016, 6.245, 7.405], [-2.034, 2.173, 7.529], [-2.024, 6.363, 7.364], [-1.971, 10.401, 7.319], [1.588, 4.065, 8.753], [-2.025, 12.503, 8.77], [-1.86, 8.398, 8.884], [2.134, 8.333, 8.926], [-1.931, 4.388, 8.953], [-6.216, 8.296, 9.029], [-4.418, 11.946, 9.559], [-4.078, 4.593, 10.225], [-4.278, 15.915, 10.394], [-3.818, 8.818, 10.491], [0.172, 8.599, 10.54], [-0.175, 4.553, 10.952], [-6.657, 10.252, 10.998], [-4.553, 13.682, 11.505], [-2.538, 11.699, 11.828], [0.342, 10.941, 11.811], [-4.893, 5.901, 12.236], [0.285, 6.978, 12.586], [-0.13, 0.543, 12.71], [-5.036, 10.667, 13.043], [-1.476, 2.804, 13.502], [1.946, 4.682, 13.53], [-3.091, 14.77, 13.557], [-4.008, 8.12, 13.589], [-0.637, 9.41, 13.751], [-4.423, 4.458, 14.615], [2.303, 7.864, 14.721], [-1.074, 6.17, 14.826], [-6.827, 9.628, 14.847], [-3.47, 11.256, 15.075], [0.25, 3.666, 15.83], [1.149, 10.249, 15.867], [-4.758, 13.725, 15.857], [-5.563, 6.998, 15.862], [-2.262, 8.602, 15.954], [-2.095, 4.066, 16.454], [1.273, 5.788, 16.497], [-3.721, 15.821, 16.524], [-1.136, 10.738, 16.558], [-4.554, 9.099, 16.604], [-2.414, 13.236, 17.668], [-0.755, 1.538, 17.656], [-3.278, 6.51, 17.675], [-5.785, 11.579, 17.683], [0.077, 8.201, 17.672], [3.029, 6.472, 18.791], [0.553, 11.464, 18.814], [-6.163, 8.121, 18.82], [-0.319, 4.783, 18.764], [-2.8, 9.8, 18.83], [1.826, 8.897, 19.935], [-4.868, 5.548, 19.948], [0.986, 2.22, 19.942], [-1.52, 7.222, 19.933], [-4.031, 12.237, 19.943], [-0.494, 9.363, 20.567], [-3.021, 14.373, 20.573], [-1.328, 2.689, 20.56], [-3.848, 7.69, 20.572], [1.999, 4.366, 20.565], [-1.734, 11.795, 21.711], [-0.057, 0.114, 21.702], [-2.549, 5.123, 21.691], [-5.069, 10.125, 21.719], [0.8, 6.799, 21.699], [-4.601, 13.381, 22.847], [1.25, 10.05, 22.829], [-5.445, 6.706, 22.838], [0.406, 3.365, 22.828], [-2.098, 8.382, 22.826]]}}, {"contact_face": "(001)", "contact_strains_percent": [5.8, -3.0], "area_angstrom2": 69.7, "formula": "In32P38Si15Y22", "electron_barrier_eV": 0.44, "hole_barrier_eV": 0.9, "interface_energy_J_per_m2": -0.3, "rough_electron_barriers_at_the_semiconductors_upper_and_lower_faces_from_the_field_in_its_middle_eV": [0.33, 0.56], "k_mesh": [4, 2, 1], "largest_force_eV_per_angstrom": 0.072, "relaxation_settled": true, "thickest_mixed_layer_angstrom": 2.7, "contact_atoms": 37, "contact_atoms_over_3.6_angstrom_from_the_semiconductors": 18, "structure_from_the_learned_potential": {"lattice_angstrom": [[4.174, 4.174, 0.0], [-8.349, 8.349, 0.0], [3.763, -2.801, 37.963]], "species": ["Si", "Si", "Si", "Y", "Y", "Y", "P", "P", "Y", "Y", "In", "P", "P", "Y", "P", "Y", "In", "In", "In", "P", "P", "P", "P", "In", "In", "In", "In", "P", "P", "P", "P", "In", "In", "In", "In", "P", "P", "P", "P", "In", "In", "In", "In", "P", "P", "P", "P", "In", "In", "In", "In", "P", "P", "P", "P", "In", "In", "In", "In", "P", "P", "P", "P", "In", "In", "In", "In", "P", "P", "P", "P", "In", "In", "In", "In", "P", "P", "P", "Y", "Y", "Y", "P", "P", "Y", "Y", "Si", "Y", "Si", "Si", "Y", "Y", "Y", "Si", "Si", "Si", "Y", "Y", "Y", "Si", "Si", "Si", "Y", "Y", "Y", "Si", "Si", "Si"], "cartesian_positions_angstrom": [[-4.288, 12.159, -15.327], [-4.384, 6.545, -15.335], [-0.227, 5.001, -15.237], [-3.214, 9.313, -15.283], [-3.173, 3.629, -15.128], [1.223, 2.413, -14.976], [-0.92, 9.238, -13.676], [-4.613, 10.877, -13.456], [-2.099, 6.582, -13.429], [-6.048, 7.776, -13.02], [-1.084, 3.786, -12.625], [0.625, 1.901, -12.126], [0.15, 6.111, -11.855], [2.442, 4.481, -11.704], [-3.722, 7.428, -11.459], [-4.374, 4.708, -11.022], [-3.231, 10.127, -10.676], [-1.762, 6.286, -9.939], [-6.082, 10.21, -9.921], [-2.183, 3.986, -9.047], [2.08, 4.246, -8.956], [-1.933, 8.532, -8.766], [-6.359, 8.01, -8.828], [4.122, 4.179, -7.369], [-0.039, 4.154, -7.513], [0.137, 8.388, -7.27], [-4.224, 8.33, -7.408], [-0.015, 2.121, -5.931], [-0.002, 6.22, -5.933], [-4.144, 6.296, -5.86], [-4.188, 10.416, -5.908], [-2.087, 10.436, -4.428], [-6.262, 10.436, -4.428], [2.087, 6.262, -4.428], [-2.087, 6.262, -4.428], [-6.262, 8.349, -2.952], [2.087, 4.174, -2.952], [-2.087, 4.174, -2.952], [-2.087, 8.349, -2.952], [0.0, 8.349, -1.476], [-4.174, 8.349, -1.476], [4.174, 4.174, -1.476], [0.0, 4.174, -1.476], [-4.174, 6.262, 0.0], [-4.174, 10.436, 0.0], [0.0, 2.087, 0.0], [0.0, 6.262, 0.0], [2.087, 6.262, 1.476], [-2.087, 6.262, 1.476], [-2.087, 10.436, 1.476], [2.087, 2.087, 1.476], [-2.087, 4.174, 2.952], [-2.087, 8.349, 2.952], [-6.262, 8.349, 2.952], [2.087, 4.174, 2.952], [4.174, 4.174, 4.428], [0.0, 4.174, 4.428], [0.0, 8.349, 4.428], [-4.174, 8.349, 4.428], [-0.052, 2.082, 5.906], [0.045, 6.255, 5.911], [-4.138, 6.264, 5.891], [-4.197, 10.442, 5.925], [-2.053, 10.471, 7.34], [2.014, 2.077, 7.374], [2.086, 6.208, 7.458], [-2.04, 6.273, 7.351], [-2.102, 8.372, 8.798], [-2.08, 4.202, 8.866], [-6.275, 8.357, 8.869], [2.0, 4.099, 8.965], [-4.239, 4.547, 10.222], [-4.162, 11.857, 10.245], [-4.16, 8.789, 10.329], [-0.135, 4.004, 10.553], [-4.233, 6.618, 11.787], [0.158, 6.95, 12.245], [-0.226, 0.565, 12.515], [-2.16, 5.131, 12.946], [-2.604, 10.687, 13.0], [1.654, 3.292, 13.019], [-5.241, 9.34, 13.429], [-1.394, 7.966, 13.428], [-3.655, 7.778, 15.015], [0.646, 6.515, 15.036], [-0.563, 3.738, 15.051], [0.612, 0.845, 15.102], [-4.776, 5.079, 15.155], [-4.809, 10.644, 15.243], [-2.399, 5.048, 16.978], [1.71, 3.664, 17.011], [-2.456, 10.587, 17.017], [-1.216, 7.796, 17.023], [-1.206, 2.26, 16.957], [-5.399, 9.157, 17.059], [-3.546, 7.839, 18.918], [0.631, 6.46, 18.899], [0.602, 0.878, 18.912], [-4.77, 5.114, 18.897], [-0.602, 3.7, 18.915], [-4.798, 10.63, 18.928], [-2.419, 5.09, 20.775], [1.749, 3.627, 20.818], [-2.459, 10.617, 20.811], [-1.197, 7.849, 20.801], [-1.219, 2.234, 20.784], [-5.394, 9.155, 20.853]]}, "structure_relaxed_in_r2scan": {"lattice_angstrom": [[4.174, 4.174, 0.0], [-8.349, 8.349, 0.0], [3.776, -2.776, 37.979]], "species": ["Si", "Si", "Si", "Y", "Y", "Y", "P", "P", "Y", "Y", "In", "P", "P", "Y", "P", "Y", "In", "In", "In", "P", "P", "P", "P", "In", "In", "In", "In", "P", "P", "P", "P", "In", "In", "In", "In", "P", "P", "P", "P", "In", "In", "In", "In", "P", "P", "P", "P", "In", "In", "In", "In", "P", "P", "P", "P", "In", "In", "In", "In", "P", "P", "P", "P", "In", "In", "In", "In", "P", "P", "P", "P", "In", "In", "In", "In", "P", "P", "P", "Y", "Y", "Y", "P", "P", "Y", "Y", "Si", "Y", "Si", "Si", "Y", "Y", "Y", "Si", "Si", "Si", "Y", "Y", "Y", "Si", "Si", "Si", "Y", "Y", "Y", "Si", "Si", "Si"], "cartesian_positions_angstrom": [[-4.3, 12.156, -15.324], [-4.371, 6.512, -15.35], [-0.243, 4.972, -15.219], [-3.252, 9.303, -15.269], [-3.184, 3.582, -15.062], [1.218, 2.406, -14.944], [-0.933, 9.233, -13.687], [-4.609, 10.87, -13.453], [-2.084, 6.557, -13.406], [-6.02, 7.754, -12.966], [-1.144, 3.763, -12.51], [0.625, 1.912, -12.134], [0.162, 6.103, -11.857], [2.452, 4.469, -11.712], [-3.703, 7.383, -11.471], [-4.366, 4.662, -11.018], [-3.137, 10.214, -10.632], [-1.775, 6.315, -9.904], [-6.001, 10.207, -9.942], [-2.177, 3.996, -9.072], [2.061, 4.238, -8.962], [-1.943, 8.557, -8.74], [-6.355, 8.03, -8.815], [4.107, 4.189, -7.38], [-0.036, 4.155, -7.518], [0.147, 8.393, -7.269], [-4.228, 8.341, -7.401], [-0.021, 2.124, -5.928], [-0.003, 6.219, -5.931], [-4.145, 6.307, -5.86], [-4.188, 10.43, -5.902], [-2.087, 10.436, -4.428], [-6.262, 10.436, -4.428], [2.087, 6.262, -4.428], [-2.087, 6.262, -4.428], [-6.262, 8.349, -2.952], [2.087, 4.174, -2.952], [-2.087, 4.174, -2.952], [-2.087, 8.349, -2.952], [0.0, 8.349, -1.476], [-4.174, 8.349, -1.476], [4.174, 4.174, -1.476], [0.0, 4.174, -1.476], [-4.174, 6.262, 0.0], [-4.174, 10.436, 0.0], [0.0, 2.087, 0.0], [0.0, 6.262, 0.0], [2.087, 6.262, 1.476], [-2.087, 6.262, 1.476], [-2.087, 10.436, 1.476], [2.087, 2.087, 1.476], [-2.087, 4.174, 2.952], [-2.087, 8.349, 2.952], [-6.262, 8.349, 2.952], [2.087, 4.174, 2.952], [4.174, 4.174, 4.428], [0.0, 4.174, 4.428], [0.0, 8.349, 4.428], [-4.174, 8.349, 4.428], [-0.049, 2.083, 5.902], [0.041, 6.254, 5.906], [-4.14, 6.264, 5.889], [-4.19, 10.44, 5.92], [-2.05, 10.468, 7.347], [2.022, 2.069, 7.362], [2.083, 6.202, 7.447], [-2.043, 6.267, 7.347], [-2.096, 8.361, 8.799], [-2.085, 4.197, 8.861], [-6.25, 8.356, 8.867], [2.016, 4.093, 8.946], [-4.23, 4.523, 10.233], [-4.157, 11.871, 10.232], [-4.139, 8.796, 10.34], [-0.121, 4.002, 10.494], [-4.237, 6.606, 11.807], [0.141, 6.929, 12.286], [-0.245, 0.545, 12.506], [-2.138, 5.114, 12.907], [-2.621, 10.704, 12.984], [1.645, 3.252, 12.996], [-5.268, 9.327, 13.451], [-1.408, 8.0, 13.424], [-3.662, 7.782, 15.021], [0.625, 6.534, 15.054], [-0.537, 3.708, 15.06], [0.592, 0.852, 15.1], [-4.756, 5.084, 15.167], [-4.79, 10.653, 15.247], [-2.383, 5.049, 16.998], [1.73, 3.669, 17.03], [-2.439, 10.592, 17.011], [-1.241, 7.798, 17.045], [-1.227, 2.266, 16.986], [-5.418, 9.158, 17.069], [-3.578, 7.854, 18.926], [0.616, 6.485, 18.916], [0.607, 0.886, 18.916], [-4.749, 5.124, 18.909], [-0.578, 3.712, 18.932], [-4.771, 10.637, 18.925], [-2.412, 5.094, 20.782], [1.765, 3.609, 20.816], [-2.441, 10.624, 20.818], [-1.202, 7.863, 20.807], [-1.229, 2.244, 20.782], [-5.401, 9.156, 20.892]]}}], "notes_on_the_results": {"notes": ["in cells 1, 2, 3 and 4 the two interfaces together are rich in the semiconductor's anions, as the search could choose among a face's endings and add atoms; a real contact with fewer to draw on could have another barrier", "at electron barriers under 0.09 eV the Fermi level is inside r²SCAN's own conduction band, whose electrons may hold the barrier up", "in all of its cells the two crystals have mixed, so the interface isn't abrupt: the barrier there is that of the mixed layer found, and not of the contact's own crystal and face, and the interface energy includes the heat of that reaction, as far as this thin cell and short search let it go", "the search could add or remove atoms at the chemical potentials given, as if from a reservoir, and the interface energy includes what that gained; had the two crystals been their only source, with pure elements left over, the same cells would give 0.69 J/m², or less if those elements reacted in turn"]}, "run_times": ["structure search with the learned potential PET-MAD, 5 runs (107 to 177 atoms): 644 to 1,125 s each on 16 vCPUs (AMD EPYC).", "r²SCAN relaxation in our DFT code, 4 runs (107 to 176 atoms): 96 to 748 s each on 16 vCPUs (AMD EPYC, Intel Xeon).", "r²SCAN single point in our DFT code (114 atoms): 261 s on 16 vCPUs (Intel Xeon).", "r²SCAN single point in our DFT code, 3 runs (107 to 176 atoms): 42 to 206 s each on 16 vCPUs (AMD EPYC)."]}